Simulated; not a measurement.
{"formula": "MgNi2IrC", "space_group": "P4/mmm", "property": "electric field gradients and quadrupole couplings", "method": {"name": "r²SCAN", "program": "our DFT code", "known_error": "These runs use our DFT code's usual PAW data, as the ground state did."}, "notes": ["The gradients are for atoms at rest. Vzz is the tensor's principal value of largest size. A coupling is the size of eQVzz/h, for the isotope's tabulated quadrupole moment Q (Stone, IAEA, INDC(NDS)-0833, 2021).", "Spin–orbit coupling is left out, which can move the gradients at and beside Ir. In our tests it moved some heavy elements' by next to nothing, and Bi's in Bi₂Se₃ by over half.", "The gradients are those of the magnetic state, whose order, uneven filling of the orbitals or slight distortion can give a site a gradient or an asymmetry that the structure's symmetry forbids. Where it makes a site's atoms differ, the largest is given. An NQR line leaves out the hyperfine field of that order, which would split it."], "caution": "Some of these results are doubtful; see the notes after them.", "values": {"sites": {"Mg": {"Vzz_1e21_V_per_m2": 1.28, "asymmetry": 0.0, "isotope": "25Mg", "quadrupole_coupling_size_MHz": 6.15, "highest_NQR_line_MHz": 1.84}, "Ni": {"Vzz_1e21_V_per_m2": -5.91, "asymmetry": 0.46, "isotope": "61Ni", "quadrupole_coupling_size_MHz": 23.2, "highest_NQR_line_MHz": 12.0}, "Ir": {"Vzz_1e21_V_per_m2": -23.0, "asymmetry": 0.0, "Vzz_axis": "along c (towards a neighbouring C)", "isotope": "191Ir", "quadrupole_coupling_size_MHz": 453, "highest_NQR_line_MHz": 226}, "C": {"Vzz_1e21_V_per_m2": -1.31, "asymmetry": 0.0}}}, "structure": {"cell": {"a": 3.864, "c": 3.956}, "sites": [["Mg", "1a", 0, 0, 0], ["Ni", "2e", 0, 0.5, 0.5], ["Ir", "1c", 0.5, 0.5, 0], ["C", "1d", 0.5, 0.5, 0.5]], "relaxed_in": "r²SCAN", "starting_structure": "a calculated one from the Alexandria database"}, "ground_state": {"method": "r²SCAN", "program": "our DFT code", "energy_above_hull_meV_per_atom": 49, "magnetic_order": "antiferromagnetic"}, "notes_on_the_results": {"notes": ["By Löwdin's projections in our DFT code, Ir's d orbitals hold 8.12 electrons, and dxy + dx²−y² − (dxz + dyz)/2 − dz² is +0.75, with z along the axis of Vzz. These counts move charge from anions to cations, so they compare only between sites with like neighbours, and to about 0.03 electron. A positive imbalance makes Vzz more positive, but uneven p orbitals, which aren't counted, often outweigh it.", "The gradient at Ir is less sure than the known error says.", "The gradient at Ni is less sure than the known error says. In our repeats of gradients over 0.3 × 10²¹ V/m² that passed our other checks, our DFT code's and VASP's sizes differed by over a quarter at 17 of 48 sites of Ni, against 4% of the sites of most other elements.", "At Mg, Ni and C, a coarser mesh of k-points may change the gradient by up to a quarter, or by 0.04 × 10²¹ V/m² where it is small.", "The remaining notes are on the crystal's structure and ground state.", "Only some starts reach its moments, and DFT often gives such a metal moments that the real one lacks, so this one's may not be real."]}, "run_times": {"this_property": ["Our DFT code, r²SCAN single point with electric field gradients (5 atoms, 6,300 k-points, spin-polarised): 3.0 min on 4 vCPUs (Intel Xeon).", "Our DFT code, r²SCAN single point with electric field gradients on a coarser k-mesh as a check (5 atoms, 3,136 k-points, spin-polarised): 1.9 min on 4 vCPUs (Intel Xeon).", "Our DFT code, r²SCAN single point (5 atoms, 1,458 k-points, spin-polarised): 65 s on 4 vCPUs (AMD EPYC).", "Together these used 24 vCPU-minutes."]}}